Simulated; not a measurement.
{"formula": "Sc2CoNi", "space_group": "P4/mmm", "property": "magnetocrystalline anisotropy and orbital moments", "method": {"name": "r²SCAN with spin–orbit coupling, in the projected form, by second variation, summed by tetrahedra", "program": "dft", "known_error": "On 20 ferromagnetic metals in our tests, given their measured structures and orders, it had the measured easy direction for 16 and the anisotropy constant within a factor of two for 10, but another order can reverse its sign. r²SCAN has no unique form for spins that can tilt. On 60 random magnets with small cells, in the DFT code but with smearing, older PAW data and coarser k-meshes, the spin–orbit part in its multicollinear form, which we trust less, differed from the projected form's by a median of 21%, and had the other sign for 6. In the projected form, second variation came within 10% of self-consistent runs for 56 of the 58 of those that had both."}, "notes": ["The anisotropy is for 0 K, and includes the dipolar energy. We haven't tested the orbital moments against measurements.", "The remaining notes are on the crystal's structure and ground state.", "r²SCAN puts the magnetic metals Cr, Fe and Co too low in energy beside many of their compounds, so one that has been made can seem unstable, most of all where that element is among its competing phases.", "r²SCAN can give a metal moments that are too large, or that the real one lacks, and can choose the wrong order."], "caution": "Some of these results are doubtful; see the notes after them.", "structure": {"cell": {"a": 4.439, "c": 3.179}, "sites": [["Sc", "2e", 0, 0.5, 0.5], ["Co", "1a", 0, 0, 0], ["Ni", "1c", 0.5, 0.5, 0]], "relaxed_in": "r²SCAN", "starting_structure": "a calculated one from the Alexandria database"}, "values": {"anisotropy_constant_MJ_per_m3": -0.0095, "anisotropy_energy_meV_per_magnetic_atom": -0.0037, "easy_plane_at_right_angles_to": "c", "direction_is_clear_of_the_k_point_error": false, "spin_magnetisation_T": 0.15, "orbital_moments_μB": {"spins along c": {"Sc": -0.007, "Co": 0.047, "Ni": 0.027}, "spins along a": {"Sc": -0.006, "Co": 0.045, "Ni": 0.021}}}, "ground_state": {"method": "r²SCAN", "program": "dft", "energy_above_hull_meV_per_atom": 6, "magnetic_order": "ferromagnetic"}, "notes_on_the_results": {"notes": ["Spin–orbit coupling is added to the collinear state by second variation. In r²SCAN the spin moments within atomic spheres are Sc −0.19, Co 1.34, Ni 0.37 μB. The magnetic atoms are taken to be those of Co.", "The spins come out lying in the plane at right angles to c. Along c they cost 0.0037 meV per magnetic atom more, so K = −0.0095 MJ/m³, to within about 0.0050 from the k-points and how they are summed. K is too near its error, so which direction is easier isn't settled.", "In meV per magnetic atom, the energy along a less that along c is made of −0.0049 from spin–orbit coupling in second variation with smearing, −0.0003 from removing the smearing and +0.0015 from the dipolar fields between the atoms (without a sample's shape). Half the change in each element's spin–orbit energy is Sc +0.0059, Co +0.0207, Ni −0.0314. That splits what two elements cause together equally between them, and would add up to the first part if second order were exact.", "Orbital moments are means over a site's atoms, projected on orthogonalised (Löwdin) atomic orbitals, in second variation, and positive where parallel to the atom's spin.", "The anisotropy field 2|K|/M would be 0.157 T, but no field, magnetic hardness or energy product is given as a value, since K's sign isn't settled.", "The elements' parts nearly cancel, so second variation may be far off a self-consistent result.", "The dipolar part is summed over the spin density of the run without spin–orbit coupling. It leaves out each atom's field on itself, taking an atom to be all the points that lie nearest to it. With touching spheres as the atoms, it would be +0.0008 meV per magnetic atom, in place of +0.0015.", "In its projected form, r²SCAN sees the spin density only along the direction that is being tested, so a tilt of the spins away from that direction has no exchange field.", "The finest k-mesh has 5,488 points. The directions' energies are summed on it by tetrahedra, which have no smearing but converge more slowly with the k-mesh. The density, the spin and orbital moments and the elements' shares have a Gaussian smearing of 0.1 eV. The PAW data and the cutoff, of 561 eV, are the defaults of the DFT code.", "The remaining notes are on the crystal's structure and ground state.", "The crystal lies 6 meV per atom above another structure of this formula, one from Alexandria in space group P4/mmm too but with its atoms arranged differently."]}, "run_times": {"this_property": ["r²SCAN single point (4 atoms, 686 k-points, spin-polarised): 14 s on 4 vCPUs (Intel Xeon).", "NumPy and SciPy, dipolar sum over the spin density: 2 s on 4 vCPUs (Intel Xeon).", "r²SCAN single point with force-theorem magnetic anisotropy, continued from the converged state (4 atoms, 686 k-points, 5,488-point k-mesh for the non-self-consistent bands, spin-polarised): 82 s on 4 vCPUs (Intel Xeon).", "Together these used 6.5 vCPU-minutes."]}}